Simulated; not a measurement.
{"formula": "SrSeO3", "space_group": "P2_1/m", "property": "surface energy and band edges", "of": {"face": "(0 0 1)", "termination": "O, with Se at 0.30 Å beneath it as cut"}, "method": {"name": "r²SCAN on a slab, with HSE06 for the band edges that are marked so", "program": "dft", "known_error": "In our tests on ten faces, ionisation energies were on average 0.4 eV off in HSE06 and 0.8 in r²SCAN, and up to 1.1 and 1.7 too low (MgO), and seven faces' affinities 0.3 and 0.4 eV off on average, and up to 0.9 and 1.2; the surface energy is untested."}, "notes": ["The cut breaks 8.2 Sr–O (2.65 Å) bonds per nm², for the two new faces together.", "The slab is bare and stoichiometric. A learned potential (PET-OMat) chose its cut and starting positions, from which r²SCAN relaxed it, with its middle held. A reconstruction may have been missed.", "The remaining notes are on the crystal's structure and ground state.", "The gap in r²SCAN is typically 20 to 30% too narrow, by our tests."], "values": {"surface_energy_J_per_m2": 0.33, "ionisation_energy_eV": 5.82, "electron_affinity_eV": 1.59, "ionisation_energy_hse06_eV": 6.38, "electron_affinity_hse06_eV": 1.24, "gap_at_face_eV": 4.23, "tensile_surface_stress_averaged_over_directions_N_per_m": 0.8, "outer_atoms_move_out_from_slab_middle_A": {"O": -0.22}}, "structure": {"cell": {"a": 4.469, "b": 5.476, "c": 6.55, "beta": 107.23}, "sites": [["Sr", "2e", 0.1563, 0.25, 0.2997], ["Se", "2e", 0.4326, 0.25, 0.8422], ["O", "2e", 0.8275, 0.25, 0.8899], ["O", "4f", 0.3222, 0.0103, 0.6708]], "relaxed_in": "r²SCAN", "starting_structure": "a measured one from the Crystallography Open Database", "slab": {"atoms": 40, "thickness_A": 25.0, "surface_cell": {"a": 4.47, "b": 5.48, "gamma": 90.0}}}, "ground_state": {"method": "r²SCAN", "program": "dft", "energy_above_hull_meV_per_atom": 0, "magnetic_order": "none"}, "run_times": {"this_property": ["The learned potential PET-OMat, first guess at the structure, which DFT may not use (10 atoms): 10 s on 4 vCPUs (Intel Xeon).", "The learned potential PET-OMat, screening and relaxations of candidate slabs, 3 runs (at most 128 atoms): from 72 s (1 face) to 9.6 min (15 faces) on 16 vCPUs (AMD EPYC), summing to 12 min.", "r²SCAN relaxation in a fixed cell, 2 runs (30 atoms, cell with vacuum): 30 s (9 k-points, 6 steps) and 33 s (12 k-points, 7 steps) on 4 vCPUs (AMD EPYC 9R45).", "r²SCAN relaxation in a fixed cell, 4 runs (cell with vacuum): from 22 s (40 atoms, 12 k-points, 4 steps) to 27 s (40 atoms, 12 k-points, 5 steps) on 16 vCPUs (Intel Xeon), summing to 1.7 min.", "r²SCAN single point, 8 runs: from 10 s (10 atoms, 80 k-points) to 23 s (30 atoms, 12 k-points, cell with vacuum) on 4 vCPUs, summing to 2.3 min.", "r²SCAN single point, 4 runs (cell with vacuum): from 16 s (30 atoms, 20 k-points) to 22 s (40 atoms, 20 k-points) on 16 vCPUs (Intel Xeon), summing to 75 s.", "r²SCAN single point with band energies, 3 runs (cell with vacuum): from 37 s (40 atoms, 20 k-points, bands at 35 k-points) to 52 s (40 atoms, 20 k-points, bands at 33 k-points) on 16 vCPUs, summing to 2.2 min.", "r²SCAN single point with band energies, 2 runs (10 atoms, bands at 1 k-point): 4 s (36 k-points) and 4 s (54 k-points) on 4 vCPUs (AMD EPYC).", "HSE06 single point with band energies (10 atoms, 36 k-points, bands at 2 k-points): 10 s on 16 vCPUs (Intel Xeon).", "HSE06 single point, 3 runs (30 atoms, cell with vacuum): from 19 s (6 k-points) to 45 s (9 k-points) on 16 vCPUs, summing to 89 s.", "Together these used 5.3 vCPU-hours.", "These runs were for 3 cuts of its faces together."]}}